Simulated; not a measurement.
{"formula": "Mg2Ni6N", "space_group": "Fm-3m", "property": "magnetic moments under pressure", "method": {"name": "r²SCAN, from cells of slightly less and more volume with the shape and atoms relaxed, at 0 K", "program": "dft", "known_error": "In our tests of r²SCAN on three strongly magnetic metals, the net moment's fall with pressure was within 12% of the measured one in two of them, but three times too small in YFe₂, and in 29 crystals whose d ln m/d ln V was 1 or more, another meta-GGA found no magnetic order in half, and typically differed by a factor of two in the rest."}, "caution": "The crystal's structure or ground state is in some doubt; see the notes after the results.", "structure": {"cell": {"a": 7.35}, "sites": [["Mg", "8c", 0.25, 0.25, 0.25], ["Ni", "24e", 0.2552, 0, 0], ["N", "4a", 0, 0, 0]], "relaxed_in": "r²SCAN", "starting_structure": "a calculated one from the Alexandria database"}, "values": {"log_moment_slope_with_log_volume": 1.28, "hydrostatic_bulk_modulus_GPa": 168}, "ground_state": {"method": "r²SCAN", "program": "dft", "energy_above_hull_meV_per_atom": 113, "magnetic_order": "ferromagnetic", "kind_of_order_is_decided_in_this_method": false}, "notes_on_the_results": {"notes": ["With 2% less and more volume (steps of 0.02 in ln V), and the shape and atoms relaxed, in the same magnetic order, the pressure changes by +3.52 and −3.19 GPa, which is a bulk modulus of 168 GPa.", "The integral of the spin density's size, which is 0.11 μB per atom, changes by −2.46% when squeezed and by +2.68% when stretched, so d ln m/d ln V is 1.28. The net moment changes by −0.012 and +0.013 μB per formula unit.", "The remaining notes are on the crystal's structure and ground state.", "The magnetic order is undecided, since the lowest states are too close to rank with confidence. DFT often gives a metal weak moments that the real one lacks, so this one's may not be real."]}, "run_times": {"this_property": ["r²SCAN relaxation in a fixed cell, 3 runs (9 atoms, 1,024 k-points, spin-polarised): from 7 s (1 step) to 13 s (3 steps) on 16 vCPUs, summing to 27 s."]}}